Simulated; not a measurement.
{"material": "amorphous Zr₀.₇Ti₀.₃O₁.₄₅N₀.₃₆ on 4H-SiC", "family": "amorphous insulators on GaN and silicon carbide", "design": {"channel": "4H-SiC", "host": "Zr", "guest": "Ti", "share": 0.3, "nitrogen": 0.2}, "what": "one cell of amorphous Zr₀.₇Ti₀.₃O₁.₄₅N₀.₃₆", "formula": "Ti11Zr26N14O53", "method": "Quenched from the melt with the learned potential PET-MAD, which also gave the vibrations, and relaxed with its cell in r²SCAN (our DFT code). The gap with vibrations is from one snapshot, so its difference from the gap at rest is noisy. A gap is at Γ. It passes over one filled level for every 20 anions, and up to as many empty ones that are spread over fewer than ten atoms. The optical permittivity is from r²SCAN in VASP.", "check_against_measurements": {"summary": "Barriers for holes were compared with 18 photoemission values from three groups, mostly of simple oxides on GaN. A change of insulator within one group's values was 0.63 eV off, against 1.03 eV for predicting no change, but among the metal oxides alone it was hardly better than predicting no change. Barriers for electrons failed the same check (1.6 eV off, no better than no change), and oxynitrides, the interface's own dipole and the other properties are unchecked.", "properties": {"barrier for holes": {"bar": "missed, with an error in a change of 0.63 eV, where 0.5 was allowed and predicting no change gives 1.03", "least_change_taken_as_resolved": "0.65 eV"}}, "failed": {"barrier for electrons": "an error in a change of 1.63 eV, against a bar of 0.50 and 1.60 for predicting no change"}}, "known_limit": "Against 12 measured cases on GaN and SiC, ten of this method's conduction edges were within about 0.8 eV, as often high as low. MgO's was about 3 eV too low, and that of an oxide of Al and Ti 1.5 eV too high. So a change in the barrier for electrons between insulators was no better than predicting none.", "caveats": ["By our own rule, a cell is partly crystallised if its cations' strongest Bragg peak is over half a perfect crystal's. Glassy ones have 0.15 to 0.4 of it, and some lie between.", "The hybrid's gaps of these glasses can miss those of real films by about 2 eV either way. Silica's is 9.9 eV against a measured 8.9 (Afanas'ev and Stesmans, 2000), and MgO's barriers on GaN are 2.3 eV for holes and 0.1 for electrons, against a measured 1.2 and 2.8 (Supardan and colleagues, 2019)."], "quench_ps": 13.8, "partly_crystallised": false, "density_g_cm3": 4.975, "optical_permittivity_zz": 5.54, "gap_ev": {"r2scan": 3.022, "hse06": 4.009, "dielectric_dependent_pbe0": 4.181, "dielectric_dependent_pbe0_with_vibrations": 3.659}, "cations": {"Ti": {"anions_around": 5.364, "median_bond_angstrom": 1.939}, "Zr": {"anions_around": 6.423, "median_bond_angstrom": 2.154}}, "largest_force_left_ev_angstrom": 0.057, "structure_from_learned_potential": {"lattice_angstrom": [[10.962, 0.0, 0.0], [0.0, 10.962, 0.0], [0.0, 0.0, 10.962]], "sites_fractional": [["Ti", 0.526, 0.3456, 0.3168], ["Ti", 0.2017, 0.4604, 0.3382], ["O", 0.6076, 0.0267, 0.2039], ["O", 0.2428, 0.8165, 0.2718], ["O", 0.1998, 0.1951, 0.5792], ["O", 0.5676, 0.3747, 0.4821], ["N", 0.5716, 0.1427, 0.8661], ["Zr", 0.1504, 0.2696, 0.9267], ["O", 0.5559, 0.3855, 0.8204], ["Zr", 0.9239, 0.7134, 0.3128], ["Ti", 0.4761, 0.9378, 0.2087], ["O", 0.3101, 0.3623, 0.855], ["Zr", 0.8691, 0.9061, 0.5539], ["Zr", 0.5709, 0.561, 0.866], ["Ti", 0.3208, 0.8445, 0.4189], ["Zr", 0.2647, 0.5413, 0.9372], ["O", 0.1951, 0.4485, 0.5093], ["O", 0.36, 0.7027, 0.5], ["O", 0.4298, 0.9452, 0.0064], ["N", 0.6323, 0.5818, 0.0423], ["O", 0.808, 0.844, 0.2146], ["Ti", 0.7838, 0.8276, 0.8141], ["Zr", 0.9681, 0.5661, 0.0368], ["O", 0.613, 0.6818, 0.5181], ["Zr", 0.7883, 0.0268, 0.2624], ["O", 0.7077, 0.1835, 0.5769], ["N", 0.0016, 0.0372, 0.5893], ["Zr", 0.5124, 0.9577, 0.8261], ["O", 0.8975, 0.7598, 0.6943], ["O", 0.796, 0.0785, 0.0551], ["O", 0.3011, 0.6532, 0.0923], ["O", 0.0189, 0.2086, 0.0382], ["O", 0.9448, 0.3047, 0.5632], ["O", 0.8182, 0.2374, 0.8322], ["Zr", 0.4863, 0.554, 0.4719], ["O", 0.4106, 0.2613, 0.6389], ["Zr", 0.7255, 0.4462, 0.1609], ["Zr", 0.7163, 0.7514, 0.0778], ["O", 0.3947, 0.2215, 0.3676], ["O", 0.4712, 0.825, 0.6923], ["N", 0.3029, 0.1839, 0.0156], ["N", 0.1669, 0.7972, 0.7018], ["Zr", 0.2623, 0.3743, 0.6635], ["Zr", 0.9991, 0.2469, 0.2268], ["O", 0.8269, 0.6117, 0.1779], ["O", 0.5324, 0.7752, 0.1756], ["O", 0.2062, 0.5544, 0.7506], ["Zr", 0.1611, 0.9828, 0.6856], ["O", 0.0674, 0.5812, 0.3613], ["O", 0.9172, 0.5006, 0.8763], ["O", 0.745, 0.4197, 0.6497], ["O", 0.0538, 0.3467, 0.3725], ["O", 0.6945, 0.6492, 0.766], ["Zr", 0.5845, 0.8797, 0.5441], ["O", 0.327, 0.0001, 0.8053], ["Zr", 0.5866, 0.2428, 0.6929], ["Zr", 0.4614, 0.2928, 0.9684], ["O", 0.1237, 0.4406, 0.0076], ["N", 0.8814, 0.1732, 0.3626], ["N", 0.7158, 0.9095, 0.6784], ["Zr", 0.9078, 0.3742, 0.7421], ["O", 0.9086, 0.3979, 0.1495], ["N", 0.5895, 0.5052, 0.2792], ["Ti", 0.2805, 0.018, 0.9745], ["O", 0.3204, 0.0353, 0.2088], ["O", 0.8464, 0.7303, 0.4758], ["O", 0.1324, 0.1325, 0.3385], ["O", 0.2026, 0.329, 0.2112], ["O", 0.9991, 0.8757, 0.3715], ["Ti", 0.1701, 0.7589, 0.0817], ["Zr", 0.0477, 0.6668, 0.7635], ["Zr", 0.3692, 0.1131, 0.5152], ["Zr", 0.9842, 0.0277, 0.9939], ["O", 0.4096, 0.6495, 0.8534], ["N", 0.2519, 0.9633, 0.5149], ["O", 0.855, 0.7197, 0.9619], ["O", 0.408, 0.517, 0.6344], ["N", 0.1137, 0.6731, 0.9449], ["N", 0.1453, 0.9312, 0.0604], ["O", 0.4622, 0.2803, 0.1601], ["O", 0.5089, 0.051, 0.6256], ["O", 0.0938, 0.3252, 0.7599], ["Zr", 0.4689, 0.5955, 0.1625], ["Ti", 0.0393, 0.1718, 0.4929], ["Ti", 0.3177, 0.2067, 0.2058], ["Zr", 0.1249, 0.9654, 0.2663], ["N", 0.9683, 0.5393, 0.6371], ["O", 0.6597, 0.3169, 0.033], ["O", 0.8967, 0.9404, 0.8626], ["O", 0.836, 0.4893, 0.4324], ["N", 0.4657, 0.928, 0.3894], ["O", 0.1201, 0.0811, 0.8646], ["Zr", 0.7701, 0.3037, 0.4626], ["Ti", 0.998, 0.4729, 0.4834], ["N", 0.3653, 0.5047, 0.3233], ["O", 0.0399, 0.7061, 0.1634], ["Ti", 0.7208, 0.1845, 0.9523], ["O", 0.6458, 0.8489, 0.9247], ["Zr", 0.3315, 0.6959, 0.6858], ["Zr", 0.7829, 0.6067, 0.6047], ["O", 0.4262, 0.4716, 0.0206], ["O", 0.9702, 0.039, 0.1874], ["O", 0.6838, 0.2911, 0.2858], ["O", 0.7347, 0.9525, 0.4327]]}, "structure_after_r2scan": {"lattice_angstrom": [[11.05, 0.058, -0.052], [0.058, 10.88, -0.075], [-0.052, -0.075, 10.945]], "sites_fractional": [["Ti", 0.5291, 0.3381, 0.3149], ["Ti", 0.2013, 0.4612, 0.3397], ["O", 0.6067, 0.0247, 0.2051], ["O", 0.2421, 0.8157, 0.2704], ["O", 0.1979, 0.1949, 0.5784], ["O", 0.5704, 0.3665, 0.4837], ["N", 0.5731, 0.1415, 0.8625], ["Zr", 0.1505, 0.2699, 0.9252], ["O", 0.5557, 0.3832, 0.8161], ["Zr", 0.9228, 0.7144, 0.3132], ["Ti", 0.4753, 0.9375, 0.2081], ["O", 0.3096, 0.3597, 0.8531], ["Zr", 0.8669, 0.9087, 0.5584], ["Zr", 0.5704, 0.56, 0.8651], ["Ti", 0.3206, 0.8409, 0.4176], ["Zr", 0.2648, 0.5411, 0.9356], ["O", 0.1961, 0.454, 0.5102], ["O", 0.3665, 0.7009, 0.4985], ["O", 0.4298, 0.9414, 0.0067], ["N", 0.6313, 0.5817, 0.0442], ["O", 0.806, 0.8456, 0.2177], ["Ti", 0.7826, 0.829, 0.8191], ["Zr", 0.968, 0.5693, 0.0348], ["O", 0.6152, 0.6781, 0.5175], ["Zr", 0.7877, 0.0297, 0.2627], ["O", 0.716, 0.1843, 0.5837], ["N", 0.0019, 0.0382, 0.5916], ["Zr", 0.5103, 0.9551, 0.8287], ["O", 0.8975, 0.7618, 0.6994], ["O", 0.7959, 0.0856, 0.0621], ["O", 0.3, 0.6514, 0.0929], ["O", 0.0256, 0.2091, 0.0416], ["O", 0.9445, 0.3074, 0.5625], ["O", 0.8295, 0.2373, 0.8414], ["Zr", 0.4885, 0.549, 0.4721], ["O", 0.4066, 0.2608, 0.6329], ["Zr", 0.726, 0.4461, 0.1625], ["Zr", 0.7136, 0.7525, 0.0803], ["O", 0.397, 0.2201, 0.3632], ["O", 0.4714, 0.8259, 0.6904], ["N", 0.3042, 0.1847, 0.0136], ["N", 0.1689, 0.7972, 0.6989], ["Zr", 0.2588, 0.3725, 0.6622], ["Zr", 0.0007, 0.2493, 0.2268], ["O", 0.8263, 0.6125, 0.1776], ["O", 0.5312, 0.7733, 0.1775], ["O", 0.2084, 0.5548, 0.7496], ["Zr", 0.1619, 0.9839, 0.6841], ["O", 0.0654, 0.5813, 0.3602], ["O", 0.9141, 0.5011, 0.8767], ["O", 0.7477, 0.4238, 0.6486], ["O", 0.0581, 0.3459, 0.3757], ["O", 0.6939, 0.6486, 0.7691], ["Zr", 0.5846, 0.8823, 0.5419], ["O", 0.3269, 0.9983, 0.8078], ["Zr", 0.5816, 0.2406, 0.686], ["Zr", 0.4627, 0.2903, 0.9646], ["O", 0.1245, 0.4425, 0.0062], ["N", 0.8852, 0.1729, 0.3666], ["N", 0.7141, 0.9065, 0.6793], ["Zr", 0.9067, 0.3736, 0.7421], ["O", 0.9085, 0.3967, 0.1513], ["N", 0.5889, 0.5019, 0.2806], ["Ti", 0.2811, 0.0167, 0.9776], ["O", 0.32, 0.036, 0.2029], ["O", 0.8477, 0.7328, 0.4778], ["O", 0.1332, 0.1309, 0.3412], ["O", 0.1995, 0.3269, 0.211], ["O", 0.9981, 0.8769, 0.3725], ["Ti", 0.1688, 0.7592, 0.0827], ["Zr", 0.0514, 0.6689, 0.76], ["Zr", 0.3659, 0.1126, 0.5088], ["Zr", 0.9848, 0.0303, 0.9948], ["O", 0.4095, 0.6515, 0.854], ["N", 0.2495, 0.9621, 0.5113], ["O", 0.8519, 0.7231, 0.9651], ["O", 0.411, 0.5162, 0.6351], ["N", 0.1121, 0.6747, 0.9435], ["N", 0.1454, 0.9323, 0.0602], ["O", 0.4635, 0.28, 0.1569], ["O", 0.5092, 0.0529, 0.6182], ["O", 0.0928, 0.3273, 0.7599], ["Zr", 0.4681, 0.5933, 0.1612], ["Ti", 0.0347, 0.1709, 0.4912], ["Ti", 0.3187, 0.2074, 0.2004], ["Zr", 0.1222, 0.9637, 0.2698], ["N", 0.9687, 0.5403, 0.6369], ["O", 0.6586, 0.3174, 0.0308], ["O", 0.8881, 0.9483, 0.8664], ["O", 0.8356, 0.4895, 0.4307], ["N", 0.4608, 0.9302, 0.3883], ["O", 0.1201, 0.08, 0.8654], ["Zr", 0.7695, 0.3051, 0.4666], ["Ti", 0.9961, 0.4737, 0.4829], ["N", 0.366, 0.4986, 0.3233], ["O", 0.0381, 0.7099, 0.1638], ["Ti", 0.7226, 0.1843, 0.9506], ["O", 0.6445, 0.8504, 0.9266], ["Zr", 0.3349, 0.6947, 0.6845], ["Zr", 0.782, 0.6113, 0.6068], ["O", 0.4282, 0.4718, 0.0165], ["O", 0.9699, 0.0386, 0.1881], ["O", 0.6863, 0.2853, 0.2848], ["O", 0.7331, 0.9545, 0.4353]]}, "run_times": ["r²SCAN and HSE06 on the channel's crystal in our DFT code (8 atoms): 8 s on 16 vCPUs (Intel Xeon).", "melt, quench and vibrations of the glass with PET-MAD, 6 runs (104 atoms): 1,707 to 2,319 s each on 4 vCPUs (AMD EPYC).", "r²SCAN relaxation of the glass in our DFT code, 6 runs (104 atoms): 176 to 435 s each on 16 vCPUs (AMD EPYC, Intel Xeon).", "levels of the glass in our DFT code, once with HSE06 and twice with dielectric-dependent PBE0, 6 runs (104 atoms): 239 to 404 s each on 16 vCPUs (AMD EPYC, Intel Xeon).", "melt and quench of the insulator on the channel with PET-MAD, 10 runs (272 atoms): 849 to 2,613 s each on 16 vCPUs (AMD EPYC, Intel Xeon).", "r²SCAN relaxation of the stack in our DFT code, 10 runs (368 atoms): 229 to 447 s each on 16 vCPUs (Intel Xeon)."]}